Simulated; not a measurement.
{"formula": "RbNiVO4", "space_group": "R-3", "property": "refractive index and optical absorption", "method": {"name": "r²SCAN+U by independent particles, moved to HSE06's gap, without excitons, local fields, phonons or spin–orbit coupling", "program": "dft", "known_error": "We have no test on magnets, and in our tests on 54 other crystals with direct gaps over 1.2 eV, it missed the refractive index measured below the gap by 3% on average."}, "notes": ["In a magnet one shift for all transitions is crude, and those within an ion's own shell, which colour many such crystals, are missing.", "The onsets share the error of HSE06's gap. In our tests on 44 magnetic insulators of 3d metals, HSE06 missed the measured gap, mostly an edge of absorption, by 0.7 eV on average, and was usually too wide.", "Coordinates of k are in the reciprocal axes of the conventional cell.", "The remaining notes are on the crystal's structure and ground state.", "In our tests on oxides of divalent Mn or Ni, the gap in r²SCAN with a U was mostly too narrow, by up to 1.8 eV.", "r²SCAN+U can choose the wrong magnetic order, or give one to a crystal that really has none."], "values": {"refractive_index_at_long_wavelengths": 1.9, "electronic_permittivity": 3.61, "refractive_index_at_589_nm": 1.95, "refractive_index_at_589_nm_by_polarisation": {"across c": 1.95, "along c": 1.96}, "birefringence_at_long_wavelengths": 0.008, "birefringence_at_589_nm": 0.003, "abbe_number": 23, "onset_of_direct_absorption_at_1_per_μm_eV": 4.17, "onset_above_band_gap_eV": 0.0, "onset_of_direct_absorption_at_10_per_μm_eV": 4.53, "direct_absorption_at_589_nm_per_μm": 0, "efficiency_of_an_ideal_solar_cell_0.5_μm_thick_by_direct_absorption_percent": 0.0}, "structure": {"cell": {"a": 5.057, "c": 29.669}, "sites": [["Rb", "6c", 0, 0, 0.2124], ["Ni", "6c", 0, 0, 0.3345], ["V", "6c", 0, 0, 0.0577], ["O", "6c", 0, 0, 0.1146], ["O", "18f", 0.0051, 0.3435, 0.6273]], "relaxed_in": "r²SCAN+U (U = 2.4 eV on Ni and 1 eV on V)", "starting_structure": "a guess, made by putting other elements into another crystal's structure, and relaxing or resizing it with learned potentials"}, "ground_state": {"method": "r²SCAN+U", "program": "dft", "energy_above_hull_meV_per_atom": 0, "magnetic_order": "antiferromagnetic"}, "notes_on_the_results": {"notes": ["Every transition is moved up by 1.04 eV, which makes the least direct gap 4.17 eV, as in HSE06. That is also its band gap.", "The transition across r²SCAN+U's least direct gap, at a point near k = (0.33, 0.33, 0.19), is weak: its Kane energy 2|p|²/m is 0.31 eV, as a mean over polarisations (0.46 across c and 0.00 along c). No transition at that point up to 3.0 eV higher has a mean Kane energy of 1 eV.", "Some polarisation reaches 1 per μm at 4.17 eV, and at 4.36 eV all of them do, a spread of 0.19 eV. By axis, it is first reached at 4.17 eV across c and 4.36 eV along c.", "Up to 11 eV, the mean ε₂, smoothed by 0.1 eV, has peaks of 3.3 at 5.4 eV, 4.2 at 7.1 eV and 5.2 at 8.5 eV."]}, "run_times": {"this_property": ["HSE06 single point with band energies (14 atoms, 32 k-points, bands at 3 k-points, spin-polarised): 70 s on 16 vCPUs (Intel Xeon).", "r²SCAN+U single point with independent-particle optics (14 atoms, 242 k-points, 121-point k-mesh for the optics, 130 bands, k·p interpolation between the k-points, spin-polarised): 91 s on 16 vCPUs (Intel Xeon).", "r²SCAN+U single point with independent-particle optics (14 atoms, 242 k-points, 1 k-point for the optics, 44 empty bands, spin-polarised): 84 s on 16 vCPUs (Intel Xeon).", "Together these used 65 vCPU-minutes."]}}